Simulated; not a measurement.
{"formula": "Fe6Zn2Al", "space_group": "C2/m", "property": "electric field gradients and quadrupole couplings", "method": {"name": "r²SCAN", "program": "dft", "known_error": "In our tests on 74 crystals, none a known magnet or with a U, 83 quadrupole couplings lay typically 10% from the measured ones, but small ones can be far off, and in four salts with nearly degenerate d orbitals Fe's Mössbauer splittings were mostly 1.6 to 3 times too large."}, "notes": ["The gradients are for atoms at rest. Vzz is the tensor's principal value of largest size. A coupling is the size of eQVzz/h, for the isotope's tabulated quadrupole moment Q (Stone, IAEA, INDC(NDS)-0833, 2021). A site's number counts its element's sites in the structure's order.", "The gradients are those of the magnetic state, whose order, uneven filling of the orbitals or slight distortion can give a site a gradient or an asymmetry that the structure's symmetry forbids. Where it makes a site's atoms differ, the largest is given. An NQR line leaves out the hyperfine field of that order, which would split it.", "The remaining notes are on the crystal's structure and ground state.", "r²SCAN puts the magnetic metals Cr, Fe and Co too low in energy beside many of their compounds, so one that has been made can seem unstable, most of all where that element is among its competing phases.", "r²SCAN can give a metal moments that are too large, or that the real one lacks, and can choose the wrong order."], "caution": "Some of these results are doubtful; see the notes after them.", "values": {"sites": {"Fe1": {"Vzz_1e21_V_per_m2": 0.69, "asymmetry": 0.12}, "Fe2": {"Vzz_1e21_V_per_m2": 2.87, "asymmetry": 0.7}, "Zn": {"Vzz_1e21_V_per_m2": -1.86, "asymmetry": 0.5, "isotope": "67Zn", "quadrupole_coupling_size_MHz": 5.48, "highest_NQR_line_MHz": 1.57}, "Al": {"Vzz_1e21_V_per_m2": -1.53, "asymmetry": 0.03, "Vzz_axis": "towards a neighbouring Fe", "isotope": "27Al", "quadrupole_coupling_size_MHz": 5.41, "highest_NQR_line_MHz": 1.62}}}, "structure": {"cell": {"a": 4.473, "b": 13.023, "c": 4.306, "beta": 117.37}, "sites": [["Fe", "4i", 0.3525, 0, 0.1752], ["Fe", "8j", 0.1586, 0.3325, 0.3336], ["Zn", "4g", 0, 0.1627, 0], ["Al", "2c", 0, 0, 0.5]], "relaxed_in": "r²SCAN", "starting_structure": "a calculated one from the Alexandria database"}, "ground_state": {"method": "r²SCAN", "program": "dft", "energy_above_hull_meV_per_atom": 99, "magnetic_order": "ferromagnetic"}, "notes_on_the_results": {"notes": ["By Löwdin's projections, Al's p orbital along the axis of Vzz holds 0.99 electrons, and the two across it 1.01 each on average. These counts move charge from anions to cations, so they compare only between sites with like neighbours, and to about 0.03 electron. In our tests an imbalance of under 0.2 electron followed the gradient poorly.", "At Fe1, Fe2 and Zn, a coarser mesh of k-points may change the gradient by up to a quarter, or by 0.04 × 10²¹ V/m² where it is small."]}, "run_times": {"this_property": ["r²SCAN single point with electric field gradients, 2 runs (9 atoms, spin-polarised): 2.0 min (1,750 k-points) and 5.2 min (4,104 k-points) on 16 vCPUs (Intel Xeon).", "r²SCAN single point (9 atoms, 864 k-points, spin-polarised): 83 s on 16 vCPUs (Intel Xeon).", "Together these used 2.3 vCPU-hours."]}}